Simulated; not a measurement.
{"formula": "La2N2S", "space_group": "C2/c", "property": "effective masses", "method": {"name": "r²SCAN without spin–orbit coupling or phonons, as the bare bands' conductivity masses, averaged over each edge's carriers at 300 K", "program": "The DFT code and BoltzTraP2 26.3.1", "known_error": "In our tests against HSE06 with spin–orbit coupling, r²SCAN's mean masses were 8% off for the electrons of 12 semiconductors and 13% off for the holes of nine, which were mostly too light."}, "notes": ["A carrier's mass is the harmonic mean over directions.", "The distance to the next band is the least at one k-point, among the states within 0.1 eV of the edge.", "Coordinates of k are in the reciprocal axes of the conventional cell."], "values": {"electron_mass_mₑ": 0.55, "electron_masses_by_direction_mₑ": {"at 4° from c": 0.43, "along b": 0.64, "at 4° from the normal to the bc plane": 0.65}, "electron_density_of_states_mass_mₑ": 0.61, "effective_density_of_conduction_states_at_300_K_per_cm3": 1.2e+19, "conduction_bottom_at": "zone-boundary point k = (1, 0, 0)", "distance_to_the_next_conduction_band_eV": 0.54, "hole_mass_mₑ": 0.74, "hole_masses_by_direction_mₑ": {"along b": 0.31, "at 35° from c": 1.5, "at 35° from the normal to the bc plane": 7.3}, "hole_density_of_states_mass_mₑ": 2.6, "effective_density_of_valence_states_at_300_K_per_cm3": 1e+20, "valence_top_at": "near k = (0.97, 0.44, −0.01)", "distance_to_the_next_valence_band_eV": 0.15}, "structure": {"cell": {"a": 13.891, "b": 4.204, "c": 6.689, "beta": 101.44}, "sites": [["La", "8f", 0.1432, 0.2147, 0.146], ["N", "8f", 0.221, 0.366, 0.5303], ["S", "4e", 0, 0.7248, 0.25]], "relaxed_in": "r²SCAN", "starting_structure": "a calculated one from the Alexandria database"}, "ground_state": {"method": "r²SCAN", "program": "dft", "energy_above_hull_meV_per_atom": 0, "magnetic_order": "none"}, "notes_on_the_results": {"notes": ["The remaining notes are on the crystal's structure and ground state.", "At its size, the gap in r²SCAN is typically 20 to 40% too narrow, by our tests, and can be under half the real one."]}, "run_times": {"this_property": ["r²SCAN single point with band energies, 5 runs (10 atoms, 128 k-points): from 7 s (bands at 80 k-points) to 14 s (bands at 320 k-points) on 16 vCPUs, summing to 54 s.", "r²SCAN single point with band energies (10 atoms, 128 k-points, bands at 1 k-point): 13 s on 4 vCPUs (AMD EPYC).", "BoltzTraP2, band interpolation and Boltzmann transport (10 atoms, 4 bands, 573 irreducible k-points): 6 s on 4 vCPUs (AMD EPYC).", "Together these used 16 vCPU-minutes."]}}